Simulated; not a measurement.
{"film": "amorphous In–Ga oxide (In:Ga = 1:5)", "defect": "one H in an oxygen vacancy", "method": "Plane-wave PAW DFT in VASP 6.6.1, with the potentials In_d, Ga_d_GW, Zn, O and H, at 450 eV, in a periodic amorphous cell of about 72 metal atoms, made self-consistent at the one k-point (¼, ¼, ¼). Each run begins with a rough one in PBEsol, which in a charged cell gives a BRMIX warning, as it starts from neutral atoms. Every run is a single point at a structure that r²SCAN relaxed in our DFT code, in a cell that a learned potential had quenched. A defect's structure is a minimum from a search about one site. It needn't be the lowest there, nor its charge the stable one. The cell has one defect for about 100 O, and a uniform background cancels any charge. Its O are matched to the perfect film's by the least movement, which also names any vacant site, and a distance from the defect is from the nearest of that site and its H. r²SCAN and LAK are meta-GGAs, and HSE06 is a screened hybrid. A quadrupole coupling, as NMR sees it, is C_Q = eQV_zz/h, where V_zz is the largest principal value in size of the electric field gradient at the nucleus, with the atoms at rest and no spin. η is that tensor's asymmetry, from 0 to 1, and near 1 the sign of C_Q means little. Q is 2.85783 for ²H, −25.58 for ¹⁷O, 772 for ¹¹⁵In, 107 for ⁷¹Ga and 122 for ⁶⁷Zn, in mb (Pyykkö, Mol. Phys. 116, 1328, 2018), the last good to 8%. The cores are frozen, so their polarisation is left out. The atoms described are any H, any hydroxyl's O, the nearest metal to any H on metal and, where electrons are trapped, the nearby metal or pair of metals whose spheres gain most s electrons in r²SCAN. Beside an H, those must also match the metals that hold the electrons in our DFT code. If that leaves no O or no metal, the most changed one is added, which is that within 4 Å whose 1s level the defect moves most, up or down. In, Ga and Zn count as bonded to O within 2.65, 2.35 and 2.5 Å, and to H within 2.45, 2.2 and 2.25, and H to O within 1.3.", "film's_making": "The film is modelled by 8 cubic, periodic and stoichiometric cells of 180 atoms, with no surface and no hydrogen of their own. A learned potential cooled each from a melt, at 10 K/ps from 1,900 to 700 K, at no pressure. r²SCAN relaxed the cells to zero pressure, though a cube keeps a shear stress of about 1 GPa, and aged them: it put a vacancy (neutral, and +2) or a proton at each O, or a hydride beside each metal atom, relaxed, undid that and relaxed again, and kept any form that was over 0.04 eV lower with no O–O or metal–metal bond. A wider search can still find lower ones. A sputtered or ALD film isn't made so, and its structure may differ.", "known_errors": "Against PySCF's r²SCAN with all electrons in 11 small molecules, the gradients at In, Ga and Zn were on average 10 to 12% too small with the usual potentials, and 2 to 4% with semicore ones, which free the next s and p shells. With either they were about 4% too small at O, and 3% too large at H. In four cells of amorphous InGaZnO₄, semicore potentials raised In's by 10%, Ga's by 9% and Zn's by 4%. No value here is corrected for that. In five defects' cells with the usual potentials, a cutoff of 600 eV or four k-points moved an element's in r²SCAN by under 1% on average. No larger cell was tried, and no second code has repeated a film.", "lab_check": "Against seven measured couplings of Zn, Ga and O in crystalline oxides and hydroxides, r²SCAN's median miss was 20%, which misses our bar of 15%, LAK's 20% and HSE06's 18%. r²SCAN's were 20 to 26% too small at three Ga, 43% at the one Zn, and up to 17% too large at three O. With semicore potentials, which we tried afterwards, its median miss was 18%. We found none at In or H, or in a film.", "series": "Quadrupole couplings: single H atoms in oxygen vacancies in amorphous In–Ga oxide (In:Ga = 1:5)", "cell": {"name": "cell 4, site 140", "atoms_with_no_defect": "In12 Ga60 O108", "side_Å": 13.06, "film's_density_g/cm³": 5.5}, "charge": "+1", "hydrogen_is": "H on metal", "metals_about_the_vacant_site_in_the_perfect_film": "Ga4", "atoms_within_4_Å_of_the_defect_or_described_below,_by_their_numbers_in_this_cell,_xyz_in_Å": "the vacant site: -0.09 0.24 0.21; H 179: 0.00 0.00 0.00; Ga 66: 1.57 -0.60 -0.17; Ga 23: -0.87 -0.62 -1.54; O 139: 2.06 0.86 0.99; O 164: -2.28 -0.70 -0.22; O 117: 0.82 -1.49 -1.72; Ga 37: 0.84 2.04 1.63; O 91: -0.57 1.10 -2.26; Ga 15: -2.38 -0.08 1.52; O 81: -0.26 2.94 0.45; O 131: 1.41 -2.20 0.89; O 140: -1.27 -1.12 2.59; Ga 48: -0.37 2.75 -1.39; O 137: -2.32 1.73 1.59; O 154: -0.20 1.40 3.00; Ga 29: 0.22 -2.13 2.31; O 74: 3.24 -0.27 -0.97; O 159: -1.95 -1.62 -2.69; O 130: 1.27 3.23 -1.89", "about_this_form": ["This form is a minimum in r²SCAN, but not in HSE06. Relaxing it in HSE06 in our DFT code led to another structure, with a move of 0.8 Å. All values here, HSE06's included, are at r²SCAN's structure.", "The film doesn't go back once this defect is undone, so its changes include a lasting rearrangement."], "nuclei": [{"nucleus": "²H of atom 179", "is": "an H on metal", "neighbours_(and_how_many_O_each_metal_has)": "Ga at 1.69 Å (4 O), Ga at 1.88 Å (4 O); nearest O at 2.39 and 2.42 Å", "C_Q_MHz": {"r²SCAN": 0.041, "LAK": 0.043, "HSE06": 0.042}, "η": {"r²SCAN": 0.87, "LAK": 0.86, "HSE06": 0.89}}, {"nucleus": "¹⁷O of atom 154", "is": "the most changed O within 4 Å", "neighbours_(and_how_many_O_each_metal_has)": "Ga at 1.79 Å (4 O), Ga at 1.84 Å (4 O), Ga at 1.95 Å (6 O)", "from_the_defect_Å": 3.03, "in_the_perfect_film": "Ga at 1.81 Å (4 O), Ga at 1.89 Å (5 O), Ga at 1.95 Å (5 O)", "moved_from_there_Å": 0.12, "in_the_perfect_film_in_r²SCAN": {"C_Q_MHz": 4.75, "η": 0.6}, "C_Q_MHz": {"r²SCAN": 5.33, "LAK": 5.08, "HSE06": 5.44}, "η": {"r²SCAN": 0.48, "LAK": 0.49, "HSE06": 0.48}}, {"nucleus": "⁷¹Ga of atom 66", "is": "the nearest metal to an H on metal", "neighbours": "O at 1.88, 1.92, 1.93 and 1.94 Å; H at 1.69 Å; nearest metal Ga at 2.80 Å", "from_the_defect_Å": 1.69, "in_the_perfect_film": "O at 1.90, 1.92, 1.92, 1.93 and 1.93 Å; nearest metal Ga at 2.90 Å", "moved_from_there_Å": 0.08, "in_the_perfect_film_in_r²SCAN": {"C_Q_MHz": 20.1, "η": 0.42}, "C_Q_MHz": {"r²SCAN": 19.9, "LAK": 19.9, "HSE06": 20.5}, "η": {"r²SCAN": 0.23, "LAK": 0.24, "HSE06": 0.24}}], "other_atoms_within_4_Å": {"columns": "the atom (and its neighbours), its distance from the defect in Å, C_Q in MHz in the perfect film in r²SCAN, the same here in r²SCAN, LAK and HSE06, and η here in r²SCAN", "rows": ["Ga 23 (4 O and 1 H, was 5 O) 1.88 -9.0 10.6 10.6 11.0 0.97", "O 139 (InGa2) 2.38 3.52 4.32 3.97 4.54 0.71", "O 164 (Ga3) 2.39 4.67 5.55 5.10 5.79 0.25", "O 117 (Ga3) 2.42 5.45 5.15 4.75 5.34 0.59", "Ga 37 (4 O, was 5 O) 2.47 -16.2 11.5 11.6 11.9 0.71", "O 91 (Ga3) 2.58 6.21 6.09 5.69 6.30 0.20", "Ga 15 (4 O) 2.66 18.4 -12.9 -12.9 -13.3 0.73", "O 81 (Ga3) 2.71 6.67 7.19 6.82 7.35 0.24", "O 131 (Ga3) 2.76 6.88 6.84 6.50 7.02 0.25", "O 140 (InGa2) 2.98 6.42 6.74 6.38 6.92 0.44", "Ga 48 (4 O) 2.99 19.0 19.5 19.4 20.0 0.56", "O 137 (InGa2) 3.01 6.06 5.34 5.08 5.45 0.58", "Ga 29 (4 O) 3.15 -20.7 -20.8 -20.7 -21.5 0.81", "O 74 (InGa2) 3.39 5.31 5.55 5.06 5.82 0.34", "O 159 (Ga3) 3.69 4.71 4.24 4.04 4.37 0.49", "O 130 (Ga2) 3.90 5.10 5.28 4.98 5.42 0.53"]}, "run_times": ["r²SCAN ground state, with core levels and field gradients, in VASP, 2 runs (180 atoms): 662 to 686 s each on 16 vCPUs (Intel Xeon).", "LAK ground state, with core levels and field gradients, in VASP (180 atoms): 602 s on 16 vCPUs (Intel Xeon).", "HSE06 ground state, with core levels and field gradients, in VASP (180 atoms): 2,896 s on 16 vCPUs (AMD EPYC)."]}